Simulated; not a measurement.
{"formula": "SiAs", "space_group": "Cmc2_1", "property": "refractive index and optical absorption", "method": {"name": "r²SCAN+rVV10 by independent particles, moved to HSE06's gap, without excitons, local fields, phonons or spin–orbit coupling", "program": "dft", "known_error": "In our tests on 54 crystals with direct gaps over 1.2 eV, it missed the refractive index measured below the gap by 3% on average, while Abbe numbers were about a quarter too high, and absorption near the edge was often only half the measured."}, "notes": ["Local fields would lower the index and the absorption most for light polarised perpendicular to its layers. In our tests on four layered semiconductors, that index less the one within the layers was 0.2 to 0.6 too high, so a large birefringence may be half the real one, and a small one many times too small or of the wrong sign.", "The onsets share the error of HSE06's gap. In our tests on 150 semiconductors to which it gave 1 to 4 eV, HSE06 missed the measured gap by 0.3 eV on average, and was up to about 1 eV too narrow in ionic ones.", "The remaining notes are on the crystal's structure and ground state.", "The gap in r²SCAN+rVV10 is typically 20 to 30% too narrow, by our tests."], "caution": "Some of these results are doubtful; see the notes after them.", "values": {"refractive_index_at_long_wavelengths": 3.13, "electronic_permittivity": 9.79, "refractive_index_at_589_nm": 3.53, "refractive_index_at_589_nm_by_polarisation": {"along a": 3.62, "along b": 3.55, "along c": 3.41}, "birefringence_at_long_wavelengths": 0.216, "birefringence_at_589_nm": 0.213, "abbe_number": null, "onset_of_direct_absorption_at_1_per_μm_eV": 2.27, "onset_above_band_gap_eV": 0.41, "onset_of_direct_absorption_at_10_per_μm_eV": 2.82, "direct_absorption_at_589_nm_per_μm": 0.28, "efficiency_of_an_ideal_solar_cell_0.5_μm_thick_by_direct_absorption_percent": 14.4}, "structure": {"cell": {"a": 3.664, "b": 21.223, "c": 14.201}, "sites": [["Si", "4a", 0, 0.0619, 0], ["Si", "4a", 0, 0.1684, 0.0415], ["Si", "4a", 0, 0.2037, 0.6096], ["Si", "4a", 0, 0.2062, 0.4454], ["Si", "4a", 0, 0.434, 0.9318], ["Si", "4a", 0, 0.4365, 0.0961], ["As", "4a", 0, 0.0011, 0.1432], ["As", "4a", 0, 0.1134, 0.3521], ["As", "4a", 0, 0.2293, 0.8984], ["As", "4a", 0, 0.3129, 0.6458], ["As", "4a", 0, 0.3437, 0.1893], ["As", "4a", 0, 0.4569, 0.3956]], "relaxed_in": "r²SCAN+rVV10", "starting_structure": "a guess, made by putting other elements into another crystal's structure, and relaxing or resizing it with learned potentials"}, "ground_state": {"method": "r²SCAN+rVV10", "program": "dft", "energy_above_hull_meV_per_atom": 0, "magnetic_order": "none"}, "notes_on_the_results": {"notes": ["Every transition is moved up by 0.35 eV, which makes the least direct gap 1.96 eV, as in HSE06. The band gap in HSE06 is 1.86 eV, and without phonons nothing is absorbed between the two.", "The transition across r²SCAN+rVV10's least direct gap, at Γ, is weak: its Kane energy 2|p|²/m is 0.07 eV, as a mean over polarisations (0.00 along a, 0.00 along b and 0.20 along c). That is summed over the 2 transitions within about 0.03 eV of the lowest. The first transition at that point whose mean Kane energy is 1 eV or more lies 0.44 eV higher.", "Direct absorption that is under 1 per μm, but can still matter in a thick piece, begins at the least direct gap of 1.96 eV.", "Some polarisation reaches 1 per μm at 2.23 eV, and at 2.49 eV all of them do, a spread of 0.26 eV. By axis, it is first reached at 2.31 eV along a, 2.49 eV along b and 2.23 eV along c.", "Up to 9 eV, the mean ε₂, smoothed by 0.1 eV, has a peak of 25 at 4.7 eV.", "Light of 589 nm lies above the direct gap, so the index there is the real part of a complex one, which we haven't tested and which can change fast with the wavelength. The mean index rises by 0.3970 from 656 to 486 nm, for an Abbe number of 6.4, which doesn't count, since the crystal absorbs at or near those wavelengths.", "Sunlight (AM1.5G) offers 18.1 mA/cm² above the band gap of 1.86 eV, of which a film 500 nm thick on a mirror, with no reflection at its front, absorbs 10.1 by direct transitions. With only the radiative loss of a perfect absorber with that gap, a film's efficiency would be 14.4%."]}, "run_times": {"this_property": ["HSE06 single point with band energies (24 atoms, 20 k-points, bands at 5 k-points): 37 s on 32 vCPUs (AMD EPYC).", "r²SCAN+rVV10 single point with independent-particle optics (24 atoms, 40 k-points, 20-point k-mesh for the optics, 217 bands, k·p interpolation between the k-points): 3.0 min on 4 vCPUs (AMD EPYC).", "r²SCAN+rVV10 single point with independent-particle optics (24 atoms, 40 k-points, 1 k-point for the optics, 41 empty bands): 28 s on 16 vCPUs (AMD EPYC).", "Together these used 39 vCPU-minutes."]}}